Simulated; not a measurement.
{"formula": "LiTmSiO4", "space_group": "Pnma", "property": "electric field gradients and quadrupole couplings", "method": {"name": "r²SCAN", "program": "our DFT code", "known_error": "In our tests on 74 crystals, 83 quadrupole couplings of various elements lay typically 10% from the measured ones, and within 25% four times in five, though small ones can be far off."}, "notes": ["The gradients are for atoms at rest. Vzz is the tensor's principal value of largest size. A coupling is the size of eQVzz/h, for the isotope's tabulated quadrupole moment Q (Stone, IAEA, INDC(NDS)-0833, 2021). A site's number counts its element's sites in the structure's order.", "Any hyperfine field from the 4f moments of Tm is left out.", "The remaining notes are on the crystal's structure and ground state.", "A real form can lie above another if it is made at high pressure or temperature. DFT can also misrank two forms, as r²SCAN puts rutile above anatase, and hcp Co above bcc.", "Tm is calculated as trivalent, with its 4f electrons held in the core, so their moment and levels are left out. Its PAW file is pslibrary's, regenerated with an added f projector that was set by agreement with VASP.", "Tm's empty 4f level may really lie below the conduction band, and narrow the gap.", "The gap in r²SCAN is usually too narrow, unless a real 4f level lies inside it."], "caution": "Some of these results are doubtful; see the notes after them.", "structure": {"cell": {"a": 10.71, "b": 6.21, "c": 4.88}, "sites": [["Li", "4a", 0, 0, 0], ["Tm", "4c", 0.2232, 0.25, 0.4761], ["Si", "4c", 0.413, 0.25, 0.9138], ["O", "4c", 0.052, 0.25, 0.7166], ["O", "4c", 0.4037, 0.25, 0.2423], ["O", "8d", 0.1621, 0.5455, 0.2706]], "relaxed_in": "r²SCAN", "starting_structure": "a calculated one from the Materials Project"}, "values": {"sites": {"Li": {"Vzz_1e21_V_per_m2": -0.062, "asymmetry": 0.99, "isotope": "7Li", "quadrupole_coupling_size_MHz": 0.06, "highest_NQR_line_MHz": 0.035}, "Tm": {"Vzz_1e21_V_per_m2": null}, "Si": {"Vzz_1e21_V_per_m2": -2.7, "asymmetry": 0.8}, "O1": {"Vzz_1e21_V_per_m2": 4.41, "asymmetry": 0.1, "isotope": "17O", "quadrupole_coupling_size_MHz": 2.73, "highest_NQR_line_MHz": 0.818}, "O2": {"Vzz_1e21_V_per_m2": 4.26, "asymmetry": 0.32, "isotope": "17O", "quadrupole_coupling_size_MHz": 2.64, "highest_NQR_line_MHz": 0.775}, "O3": {"Vzz_1e21_V_per_m2": 3.93, "asymmetry": 0.05, "isotope": "17O", "quadrupole_coupling_size_MHz": 2.43, "highest_NQR_line_MHz": 0.729}}}, "ground_state": {"method": "r²SCAN", "program": "our DFT code", "energy_above_hull_meV_per_atom": 9, "magnetic_order_without_4f_moments": "none"}, "notes_on_the_results": {"notes": ["In 10²¹ V/m², Vzz comes out as +17.6 (asymmetry 0.27) at Tm. That isn't given as a value, since the 4f electrons are frozen as a round shell, which leaves out their own gradient.", "Where the asymmetry is near 1, Vzz's sign and axis say little.", "The remaining notes are on the crystal's structure and ground state.", "The crystal lies 9 meV per atom above another structure of this formula, one built by analogy with a form of LiYSiO₄, in space group P2_1/c."]}, "run_times": {"this_property": ["Our DFT code, r²SCAN single point with electric field gradients (28 atoms, 120 k-points): 10 s on 16 vCPUs (AMD EPYC)."]}}